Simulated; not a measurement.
{"formula": "ErPO4", "space_group": "I4_1/amd", "property": "point defect", "of": {"defect": "O vacancy"}, "method": {"name": "DD-RSH-CAM supercell at one k-point, with the atoms held where r²SCAN left them after a search in PBEsol, and corrected for its size", "program": "VASP 6.6.1, with our DFT code for the band gap and the permittivities, and pydefect 0.10.1 for the correction", "known_error": "Seven anion vacancies' levels were 0.2 eV from measured ones on average."}, "notes": ["Charges from +2 to −4 were calculated, in a supercell of 72 atoms whose images lie 9.7 Å apart. There, at one mean-value k-point, away from Γ, VASP relaxed 18 defect structures with PBEsol, and then, with r²SCAN, the best at each charge that the defect held. A relaxation stops, often at its first step in the second functional, once it is predicted to gain under 4 meV more in the first or 8 meV in the second, and that gain is counted. One that runs out of steps may have up to 50 meV left. The size correction (after Kumagai and Oba) uses a static permittivity of 8.0 to 9.2 by axis.", "VASP then ran DD-RSH-CAM on seven of the defect's structures and on the perfect cell, with the atoms held. Those are the states that were stable in r²SCAN or might become so, and the hybrid hasn't tested any other charge. The valence-band top is the perfect cell's highest level, moved by r²SCAN's step from its k-point to the true top, and the gap of 10.1 eV is DD-RSH-CAM's by our DFT code. The 4f electrons of Er are held in the core, so any band edge, level or trapping that they would bring is left out. DD-RSH-CAM's share of exact exchange falls from 100% at short range to 32% at long range, which is the inverse of the crystal's electronic permittivity, and is half way between at 0.3 Å.", "Only the nearest neighbours are listed, so longer bonds may be left out.", "In our tests on nine oxides of Zn, Cd or main-group metals, DD-RSH-CAM's gap was always wider than the measured one, by 0.7 eV on average. So this gap may be too wide, and levels may lie nearer one edge or both than is given.", "The remaining notes are on the crystal's structure and ground state.", "Er is calculated as trivalent, with its 4f electrons held in the core, so their moment and levels are left out. Its PAW file is pslibrary's, regenerated with an added f projector that was set by agreement with VASP.", "The gap in r²SCAN is usually too narrow, but the 4f levels that are left out, above all Pr's and Tb's, can really lie inside a wide gap, and make the real one narrower still."], "caution": "Some of these results are doubtful; see the notes after them.", "structure": {"origin_choice": 2, "cell": {"a": 6.835, "c": 5.971}, "sites": [["Er", "4a", 0, 0.75, 0.125], ["P", "4b", 0, 0.25, 0.375], ["O", "16h", 0, 0.0741, 0.2138]], "relaxed_in": "r²SCAN", "starting_structure": "a measured one from the Crystallography Open Database"}, "values": {"host_band_gap_eV": 10.12, "stable_charges": [2, 0, -2], "further_charges_may_be_stable": true, "transition_levels": [{"charges": "+2/0", "above_valence_band_eV": 4.52, "below_conduction_band_eV": 5.6}, {"charges": "0/-2", "above_valence_band_eV": 8.48, "below_conduction_band_eV": 1.63}]}, "ground_state": {"method": "r²SCAN", "program": "our DFT code", "energy_above_hull_meV_per_atom": 0, "magnetic_order_without_4f_moments": "none"}, "notes_on_the_results": {"notes": ["The study in r²SCAN has these doubts. A charge more negative than −2 would be unusual for this defect, and isn't counted. Whether a charge more negative than −2 is stable isn't known, since that turns on an energy that this method can't give. The hybrid ran only on its structures, so a level beside a charge of −4 isn't settled here either.", "As the Fermi level rises through the gap, the defect's charge seems to go from +2 to 0, then −2, then −4. (+2/0) lies 4.52 eV above the valence-band top and 5.60 eV below the conduction-band bottom. It takes more than one electron at once (negative U), and there the charge +1 lies 0.41 eV higher. (0/−2) lies 8.48 eV above the valence-band top and 1.63 eV below the conduction-band bottom. It takes more than one electron at once (negative U), and there the charge −1 lies 0.15 eV higher. (−2/−4) isn't settled, and came out 8.72 eV above the valence-band top and 1.40 eV below the conduction-band bottom. It takes more than one electron at once (negative U), and there the charge −3 lies 0.31 eV higher.", "Counting from the valence-band top, the study from r²SCAN's energies, in HSE06's gap of 8.1 eV, has (+2/0) at 2.79 eV; (0/−2) at 6.84 eV; (−2/−4) at 7.20 eV. That puts (+2/0) 5.30 eV, (0/−2) 1.25 eV and (−2/−4) 0.89 eV below HSE06's conduction-band bottom. Not all of that study's levels are settled.", "At a charge of +2, one P atom nearby moves 1.0 Å away from the site, and then has 4 O at 1.50 to 1.70 Å. At a charge of 0, its nearest P (at first 1.54 Å away) moves about 0.15 Å inwards. At a charge of −2, one P atom nearby moves 1.1 Å, and then has 2 O at 1.61 Å. At a charge of −4, one P atom nearby moves 1.6 Å, into the empty site, and then has 1 O at 1.65 Å.", "At a charge of +1, DD-RSH-CAM leaves a force of 1.5 eV/Å, net of any in the perfect cell, on an atom of a localised state that misses being stable by 0.41 eV, so that state might gain up to some tenths of an eV by relaxing.", "At a charge of −4 the defect has more electrons than its kind usually holds. The extra electrons may be trapped on the host's atoms beside it, and no run shows whether they would be lower if trapped far away.", "The remaining notes are on the crystal's structure and ground state.", "Learned potentials relaxed some other structures of this formula and put them higher, and DFT didn't calculate them, so one may still be lower."]}, "run_times": {"this_property": ["Our DFT code, r²SCAN DFPT permittivity and Born charges with their ground state (12 atoms, 4×4×4 k-mesh): 77 s on 4 vCPUs (Intel Xeon).", "Our DFT code, RPA@r²SCAN dielectric matrix at one q-point with its ground state (12 atoms, 4 k-points, 1,252 empty bands, 150 eV screening cutoff): 31 s on 16 vCPUs (Intel Xeon).", "Our DFT code, DD-RSH-CAM single point (12 atoms, 32 k-points): 11 s on 16 vCPUs (AMD EPYC).", "Our DFT code, DD-RSH-CAM's screened stand-in single point with band energies (12 atoms, 32 k-points, bands at 1 k-point): 20 s on 16 vCPUs (AMD EPYC).", "Our DFT code, r²SCAN single point (12 atoms, 4×4×4 k-mesh): 5 s on 4 vCPUs (Intel Xeon 6975P-C).", "Our DFT code, HSE06 single point with band energies (12 atoms, 32 k-points, bands at 1 k-point): 18 s on 16 vCPUs (AMD EPYC).", "Our DFT code, r²SCAN single point with band energies (12 atoms, 5×5×5 k-mesh, bands at 4 k-points): 6 s on 4 vCPUs (AMD EPYC).", "Our DFT code, r²SCAN DFPT Γ-point phonons, permittivity and Born charges with their ground state (12 atoms, 4×4×4 k-mesh): 47 s on 16 vCPUs (AMD EPYC).", "pydefect, finite-size charge corrections, 27 runs: 2 to 3 s each on 4 vCPUs, summing to 64 s.", "Its runs, timed or not, include those on the perfect crystal, and the semilocal search for the defect's structures."]}}